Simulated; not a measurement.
{"formula": "Cs2NiPu3O12", "space_group": "P-1", "property": "orbital make-up of the electronic states", "method": {"name": "r²SCAN+U (U = 2.4 eV on Ni and 1 eV on Pu), with Löwdin's projections of the states", "program": "dft", "known_error": "We haven't tested it with a U on an f shell, and without a U another choice of orbitals often changes a share by 10 to 60% of itself, and typically moves a centre by 0.1 eV, or by 0.3 for an early metal's d and 0.7 for a metal's p."}, "notes": ["The DFT code projects the states on free atoms' orbitals, made orthogonal by Löwdin's method, and our own script averages over energy, so counts and shares are approximate.", "A shell's centre is the mean energy of the middle 80% of its filled states, over all its element's atoms, and its marks are the means around their 10% and 90% points. Its count includes its share of the bonds, so a formally empty shell has one too.", "What a shell has below the lowest energy that is counted, as in the 2s bands of N, O and F, is left out, so its count can be short.", "Energies are from the valence-band top, and states are counted down to −12 eV, or −17 for Cs 5p. A shell may have gaps between its marks, so its centre is a mean and needn't be a level. Weight in a distant band can pull a mark far out, and the centre too.", "The U lowers the filled states of the shell that it acts on and raises the empty ones, so these figures depend on its size.", "In reality the 5f states of Pu are much changed by spin–orbit coupling and by correlation, which are left out, so their figures are only a rough guide.", "The shares of the highest filled and the lowest empty state are means over any states that are degenerate with them. Those within 0.3 eV can differ, since a flatter band nearby can outweigh that state.", "The rest of the states lies in shells that aren't named, such as most elements' outer s, or in no orbital, as between the atoms. Most metals' empty p shells aren't projected on, so their neighbours' counts and shares take in part of that weight.", "The empty d shell of Cs isn't projected on, so the other atoms' shares take in part of that weight.", "The d shell of Pu is wide enough to take in part of the neighbours' states, so its weight in the filled states can be too high.", "These states are calculated without spin–orbit coupling, which would split Cs 5p.", "The remaining notes are on the crystal's structure and ground state.", "In our tests on oxides, the gap in r²SCAN with a U missed measured ones by 0.5 eV on average, and was about as often too wide as too narrow.", "With spin–orbit coupling a gap in r²SCAN+U is usually too narrow, so it needn't be nearer the real one than the gap without.", "r²SCAN+U can choose the wrong magnetic order, or give one to a crystal that really has none.", "With a U, an order of the d orbitals can distort a crystal far more than it really does."], "caution": "The crystal's structure or ground state is in some doubt; see the notes after the results.", "structure": {"cell": {"a": 7.297, "b": 7.348, "c": 7.363, "alpha": 64.96, "beta": 64.75, "gamma": 64.94}, "sites": [["Cs", "2i", 0.3691, 0.3809, 0.3699], ["Ni", "1a", 0, 0, 0], ["Pu", "1b", 0, 0, 0.5], ["Pu", "1c", 0, 0.5, 0], ["Pu", "1d", 0.5, 0, 0], ["O", "2i", 0.0462, 0.0683, 0.6899], ["O", "2i", 0.0556, 0.6629, 0.6957], ["O", "2i", 0.066, 0.6898, 0.051], ["O", "2i", 0.3001, 0.937, 0.3513], ["O", "2i", 0.3154, 0.9501, 0.9291], ["O", "2i", 0.3294, 0.3169, 0.9366]], "relaxed_in": "r²SCAN+U (U = 2.4 eV on Ni and 1 eV on Pu)", "starting_structure": "a calculated one from the Alexandria database"}, "values": {"filled_shells": {"Cs 5p": {"electrons_per_atom": 5.9, "centre_eV": -6.96, "lower_mark_eV": -7.1, "upper_mark_eV": -6.5}, "Ni 3d": {"electrons_per_atom": 8.1, "centre_eV": -3.05, "lower_mark_eV": -5.4, "upper_mark_eV": -1.3}, "Pu 6d": {"electrons_per_atom": 1.6, "centre_eV": -3.75, "lower_mark_eV": -5.4, "upper_mark_eV": -2.3}, "Pu 5f": {"electrons_per_atom": 4.7, "centre_eV": -2.18, "lower_mark_eV": -3.7, "upper_mark_eV": -0.8}, "O 2p": {"electrons_per_atom": 4.5, "centre_eV": -2.72, "lower_mark_eV": -4.6, "upper_mark_eV": -0.9}}, "shares_within_0.3_eV_of_the_valence_band_top_percent": {"Pu 5f": 51, "O 2p": 43, "Ni 3d": 1, "Pu 6d": 1, "the rest": 5}, "shares_within_0.3_eV_of_the_conduction_band_bottom_percent": {"Pu 5f": 80, "O 2p": 16, "Pu 6d": 1, "the rest": 4}, "shares_of_the_highest_filled_state_percent": {"Pu 5f": 50, "O 2p": 43, "Ni 3d": 1, "the rest": 5}, "shares_of_the_lowest_empty_state_percent": {"Pu 5f": 83, "O 2p": 12, "the rest": 5}, "other_spins_edge_below_the_valence_band_top_eV": 0.34, "other_spins_edge_above_the_conduction_band_bottom_eV": 0.37, "top_and_bottom_have_opposite_spins": false}, "ground_state": {"method": "r²SCAN+U", "program": "dft", "energy_above_hull_meV_per_atom": 47, "magnetic_order": "ferromagnetic"}, "notes_on_the_results": {"notes": ["The highest energy at which Cs 5p holds most of the states is −6.78 eV, and the next band begins 0.70 eV above that.", "The remaining notes are on the crystal's structure and ground state.", "The crystal's relaxation began in space group R-3m with 18 atoms in the primitive cell, and didn't keep that symmetry.", "The ground state's moments on plutonium are the spins alone, without the orbital moments that spin–orbit coupling brings. The real moments on plutonium, and their order, may be quite different, or they may vanish.", "The electrons with a U may settle in several states, and this is the lowest that a search found in this cell."]}, "run_times": {"this_property": ["r²SCAN+U single point with density of states (18 atoms, 4×4×4 k-mesh, 9×9×9 k-mesh for the density of states, spin-polarised): 10 min on 16 vCPUs (Intel Xeon)."]}}